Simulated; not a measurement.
{"formula": "YbSn3", "space_group": "Pm-3m", "property": "surface energy and work function", "of": {"face": "(1 0 0)", "termination": "half a plane of Sn, with YbSn at 2.34 Å beneath it as cut"}, "method": {"name": "r²SCAN on a slab", "program": "dft", "known_error": "In our r²SCAN tests, work functions were 0.2 eV too low on average and up to 0.7 (37 faces of 16 crystals), and five elements' mean surface energies within 21% of measurement; compounds' are untested."}, "notes": ["The surface stress is rough: in our test on one face of a metal, it went from 0.8 to 1.9 N/m with the mesh and the thickness.", "The cut leaves half of one plane on each side, and a face that ends in a whole plane can have very different values.", "The cut breaks 27.4 Sn–Sn (3.31 Å) and 18.2 Yb–Sn (3.31 Å) bonds per nm², for the two new faces together.", "The slab is bare and stoichiometric. A learned potential (PET-OMat) chose its cut and starting positions, from which r²SCAN relaxed it. A reconstruction may have been missed, and no other thickness was tried.", "The values leave out spin–orbit coupling.", "The remaining notes are on the crystal's structure and ground state.", "r²SCAN binds trivalent Yb too weakly, by about 0.6 eV for each Yb atom beyond its usual error, and divalent YbCl₂ by 0.4, in our tests against measurement. It also puts Yb's filled 4f levels too high, which narrows the gap of a compound of divalent Yb or closes it."], "caution": "Some of these results are doubtful; see the notes after them.", "values": {"surface_energy_J_per_m2": 0.69, "work_function_eV": 4.33, "tensile_surface_stress_averaged_over_directions_N_per_m": 0.7, "outer_atoms_move_out_from_slab_middle_A": {"Sn": -0.18}}, "structure": {"cell": {"a": 4.683}, "sites": [["Yb", "1a", 0, 0, 0], ["Sn", "3c", 0, 0.5, 0.5]], "relaxed_in": "r²SCAN", "starting_structure": "a measured one from the Crystallography Open Database", "slab": {"atoms": 24, "thickness_A": 14.0, "surface_cell": {"a": 4.68, "b": 9.37, "gamma": 90.0}}}, "ground_state": {"method": "r²SCAN", "program": "dft", "energy_above_hull_meV_per_atom": 0, "magnetic_order": "none"}, "notes_on_the_results": {"notes": ["Those differ slightly, which adds to the error of any difference between the runs, and can by itself fail a check.", "Another cut of this face gives 0.65 J/m², as the mean of its two sides.", "The remaining notes are on the crystal's structure and ground state.", "Learned potentials relaxed some other structures of this formula and put them higher, and DFT didn't calculate them, so one may still be lower.", "Spin–orbit coupling takes the ground state's density of states at the Fermi level from 0.30 to 0.38 per eV per atom."]}, "run_times": {"this_property": ["The learned potential PET-OMat, first guess at the structure, which DFT may not use (4 atoms): 9 s on 4 vCPUs (AMD EPYC).", "The learned potential PET-OMat, screening and relaxations of candidate slabs, 3 runs (at most 112 atoms): from 24 s (1 face) to 75 s (9 faces) on 16 vCPUs (AMD EPYC), summing to 2.2 min.", "r²SCAN relaxation in a fixed cell (24 atoms, 36 k-points, cell with vacuum, 4 steps): 4.2 min on 4 vCPUs (Intel Xeon 6975P-C).", "r²SCAN relaxation in a fixed cell (40 atoms, 24 k-points, cell with vacuum, 5 steps): 9.6 min on 16 vCPUs (AMD EPYC).", "r²SCAN single point, 3 runs: from 1.9 min (4 atoms, 1,944 k-points) to 3.8 min (24 atoms, 81 k-points, cell with vacuum) on 4 vCPUs (Intel Xeon), summing to 7.8 min.", "r²SCAN single point (40 atoms, 54 k-points, cell with vacuum): 3.2 min on 16 vCPUs (AMD EPYC).", "r²SCAN relaxation in a fixed cell, 4 runs (cell with vacuum): from 18 s (12 atoms, 64 k-points, 5 steps) to 72 s (40 atoms, 24 k-points, 6 steps) on 16 vCPUs (AMD EPYC), summing to 3.3 min.", "r²SCAN single point, 4 runs: from 14 s (4 atoms, 2,016 k-points) to 44 s (8 atoms, 1,008 k-points) on 4 vCPUs (AMD EPYC), summing to 2.3 min.", "r²SCAN single point, 3 runs (cell with vacuum): from 31 s (20 atoms, 108 k-points) to 63 s (40 atoms, 54 k-points) on 16 vCPUs (AMD EPYC), summing to 2.5 min.", "Together these used 6.5 vCPU-hours.", "These runs were for 6 cuts of its faces together."]}}